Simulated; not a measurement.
{"formula": "VB2O4", "space_group": "C2/c", "property": "refractive index and optical absorption", "method": {"name": "r²SCAN+U by independent particles, moved to HSE06's gap, without excitons, local fields, phonons or spin–orbit coupling", "program": "dft", "known_error": "We have no test on magnets, and in our tests on 54 other crystals with direct gaps over 1.2 eV, it missed the refractive index measured below the gap by 3% on average."}, "notes": ["In a magnet one shift for all transitions is crude, and those within an ion's own shell, which colour many such crystals, are missing.", "The onsets share the error of HSE06's gap. In our tests on seven magnetic oxides of Ti or V, HSE06's gap was 0.9 to 2.2 eV wider than the measured one.", "The remaining notes are on the crystal's structure and ground state.", "In our tests on oxides, the gap in r²SCAN with a U missed measured ones by 0.5 eV on average, and was about as often too wide as too narrow.", "r²SCAN+U can choose the wrong magnetic order, or give one to a crystal that really has none."], "structure": {"cell": {"a": 9.576, "b": 5.574, "c": 4.443, "beta": 108.67}, "sites": [["V", "4e", 0, 0.1413, 0.25], ["B", "8f", 0.1864, 0.3928, 0.8752], ["O", "8f", 0.1389, 0.4128, 0.5334], ["O", "8f", 0.1481, 0.1508, 0.9797]], "relaxed_in": "r²SCAN+U (U = 1 eV on V)", "starting_structure": "a calculated one from the Open Quantum Materials Database"}, "values": {"refractive_index_at_long_wavelengths": 1.84, "electronic_permittivity": 3.38, "refractive_index_at_589_nm": 1.86, "refractive_index_at_589_nm_by_polarisation": {"perpendicular to the bc plane": 1.81, "along b": 1.86, "along c": 1.91}, "birefringence_at_long_wavelengths": 0.081, "birefringence_at_589_nm": 0.093, "abbe_number": 52, "onset_of_direct_absorption_at_1_per_μm_eV": 4.95, "onset_above_band_gap_eV": 0.09, "onset_of_direct_absorption_at_10_per_μm_eV": 5.79, "direct_absorption_at_589_nm_per_μm": 0, "efficiency_of_an_ideal_solar_cell_0.5_μm_thick_by_direct_absorption_percent": 0.0}, "ground_state": {"method": "r²SCAN+U", "program": "dft", "energy_above_hull_meV_per_atom": 0, "magnetic_order": "antiferromagnetic"}, "notes_on_the_results": {"notes": ["Every transition is moved up by 1.20 eV, which makes the least direct gap 4.89 eV, as in HSE06. The band gap in HSE06 is 4.86 eV, and without phonons nothing is absorbed between the two.", "The transition across r²SCAN+U's least direct gap is forbidden or nearly so: its Kane energy 2|p|²/m is under 0.01 eV. The first transition at that point whose mean Kane energy is 1 eV or more lies 1.09 eV higher.", "Some polarisation reaches 1 per μm at 4.93 eV, and at 5.05 eV all of them do, a spread of 0.12 eV. The first polarisation lies at 5° from c and the last along b, 90° apart.", "Up to 12 eV, the mean ε₂, smoothed, has peaks of 0.62 at 5.4 eV, 3.4 at 6.1 eV, 3.2 at 10.2 eV and 3.2 at 11.7 eV."]}, "run_times": {"this_property": ["HSE06 single point with band energies (28 atoms, 30 k-points, bands at 9 k-points, spin-polarised): 44 s on 16 vCPUs (AMD EPYC).", "r²SCAN+U single point with independent-particle optics, 2 runs (28 atoms, 200 k-points, spin-polarised): 41 s (1 k-point for the optics, 61 empty bands) and 16 min (81 empty bands) on 16 vCPUs (AMD EPYC).", "Together these used 4.7 vCPU-hours."]}}